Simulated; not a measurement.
{"formula": "LaZr2F11", "space_group": "Ibam", "property": "Seebeck coefficient against doping and temperature", "of": {"carriers": "holes"}, "method": {"name": "Boltzmann equation at a constant relaxation time, on HSE06's bands with spin–orbit coupling, as our own script fitted them to its levels and r²SCAN's", "program": "The DFT code and BoltzTraP2 26.3.1", "known_error": "In our only tests with gaps over 1 eV in r²SCAN, on three oxides and TiCoSb, whose gaps reach 2.2 eV, it fell short of all 14 measured coefficients, typically by a third."}, "notes": ["BoltzTraP2 interpolated the bands from 64 k-points that symmetry leaves distinct, and misses further points near the edges by about 3 meV.", "Each mass is that of one parabolic band with as many holes and the same conductivity or Seebeck coefficient.", "The values without an axis are for grains of all orientations side by side.", "While one sign of carrier conducts, the coefficient depends on how the relaxation time changes with energy, and not on its length. The second set of values has scattering in proportion to the density of states, which in doped crystals missed measurements by more, nearly always falling short, and sometimes had the wrong sign.", "Doping only moves the Fermi level in the static crystal's bands, which is crude at 10²¹ per cm³. Phonon drag and polarons are left out, and whether the crystal can be so doped or so heated isn't calculated.", "The remaining notes are on the crystal's structure and ground state.", "The gap of a halide in r²SCAN is typically 25 to 35% too narrow, by our tests."], "caution": "Some of these results are doubtful; see the notes after them.", "structure": {"cell": {"a": 7.811, "b": 10.144, "c": 11.139}, "sites": [["La", "4a", 0, 0, 0.25], ["Zr", "8j", 0.1317, 0.3195, 0], ["F", "4d", 0.5, 0, 0], ["F", "8j", 0.1306, 0.7197, 0], ["F", "16k", 0.1027, 0.1869, 0.1353], ["F", "16k", 0.2371, 0.0772, 0.3725]], "relaxed_in": "r²SCAN", "starting_structure": "a calculated one from the Materials Project"}, "values": {"net_doping_per_cm3": [1e+18, 1e+19, 1e+20, 1e+21], "seebeck_coefficient_microvolt_per_K": {"300 K": [732, 534, 336, 147], "600 K": [812, 614, 416, 221], "900 K": [859, 660, 462, 266]}, "seebeck_coefficient_with_scattering_by_density_of_states_microvolt_per_K": {"300 K": [678, 480, 282, 91], "600 K": [768, 570, 372, 178], "900 K": [822, 624, 425, 230]}, "seebeck_coefficient_by_axis_microvolt_per_K": {"a": {"300 K": [767, 568, 371, 181], "600 K": [846, 647, 449, 253], "900 K": [881, 683, 485, 287]}, "b": {"300 K": [713, 515, 317, 124], "600 K": [789, 591, 393, 197], "900 K": [839, 640, 442, 246]}, "c": {"300 K": [734, 535, 338, 146], "600 K": [805, 606, 408, 212], "900 K": [852, 654, 455, 259]}}, "conductivity_over_relaxation_time_1e18_per_ohm_m_s": {"300 K": [0.003, 0.03, 0.29, 2.4], "600 K": [0.0015, 0.015, 0.15, 1.4], "900 K": [0.0011, 0.011, 0.1, 0.98]}, "conductivity_over_relaxation_time_by_axis_1e18_per_ohm_m_s": {"a": {"300 K": [0.0023, 0.023, 0.23, 2.1], "600 K": [0.0016, 0.016, 0.16, 1.5], "900 K": [0.0012, 0.012, 0.12, 1.2]}, "b": {"300 K": [0.0044, 0.043, 0.42, 3.2], "600 K": [0.0019, 0.019, 0.19, 1.6], "900 K": [0.0012, 0.012, 0.12, 1.1]}, "c": {"300 K": [0.0023, 0.023, 0.22, 1.9], "600 K": [0.0011, 0.011, 0.11, 1.0], "900 K": [0.00076, 0.0076, 0.075, 0.7]}}, "fermi_level_below_the_valence_band_top_eV": {"300 K": [-0.17, -0.11, -0.05, 0.02], "600 K": [-0.4, -0.28, -0.16, -0.04], "900 K": [-0.65, -0.47, -0.29, -0.11]}, "conductivity_mass_in_electron_masses": {"300 K": [9.5, 9.5, 9.7, 12], "600 K": [18, 18, 19, 21], "900 K": [27, 27, 27, 29]}, "seebeck_mass_in_electron_masses": {"300 K": [6.3, 6.3, 6.3, 5.9], "600 K": [5.9, 5.9, 5.9, 5.7], "900 K": [5.6, 5.6, 5.6, 5.5]}, "highest_power_factor_over_relaxation_time_1e10_W_per_m_K2_s": {"300 K": 5.5, "600 K": 6.7, "900 K": 6.9}, "doping_at_that_power_factor_per_cm3": {"300 K": 6e+20, "600 K": 1e+21, "900 K": 1e+21}, "seebeck_coefficient_at_that_power_factor_microvolt_per_K": {"300 K": 186, "600 K": 221, "900 K": 266}, "gap_of_these_bands_eV": 8.3}, "ground_state": {"method": "r²SCAN", "program": "dft", "energy_above_hull_meV_per_atom": 11, "magnetic_order": "none"}, "notes_on_the_results": {"notes": ["The holes are so heavy that they may hop rather than move in bands, which the calculation assumes.", "The bands are r²SCAN's, corrected by a fit to HSE06's own levels at 60 k-points. Near the edges the fit misses a point that is left out of it by about 19 meV, on average.", "The bands have a gap of 8.30 eV, against a gap of 6.71 eV in r²SCAN with spin–orbit coupling. HSE06 places f bands only roughly, so these results would be unreliable if the narrow f bands of La lay near a band edge, which this calculation doesn't tell.", "Within 0.3 eV of their top, the valence bands have maxima at the zone-boundary point k = (0, 0, 1) (one valley), at the zone-boundary point k = (0, 0, 1) (one valley, 0.05 eV lower), at the zone-boundary point k = (0.5, 0.5, 0.5) (2 valleys, 0.07 eV lower), at a point near k = (0, 0.57, 0) (2 valleys, 0.14 eV lower) and further off at other points. Here k is in the reciprocal axes of the conventional cell. Near the conduction band's bottom the fit misses one of HSE06's own levels by 39 meV. Valleys with a barrier of under 15 meV between them count as one.", "The highest power factor is sought among the dopings of 10¹⁷ to 10²¹ per cm³ that give the coefficient the carriers' own sign, and leave the Fermi level within 0.5 eV of the gap. At 600 and 900 K it is still rising at one of those limits."]}, "run_times": {"this_property": ["r²SCAN+SOC single point with band energies, 4 runs (28 atoms, 3×3×3 k-mesh): from 21 s (bands at 6 k-points) to 67 s (bands at 50 k-points) on 16 vCPUs (AMD EPYC), summing to 3.0 min.", "Gaussian-process model of a hybrid's correction to the bands, 5 runs: 1 to 3 s each on 4 vCPUs (AMD EPYC), summing to 11 s.", "HSE06+SOC single point with band energies, 9 runs (28 atoms, 16 k-points, bands at 6 k-points, light settings): 1.9 to 2.3 min each on 32 vCPUs (AMD EPYC), summing to 19 min.", "BoltzTraP2, band interpolation and Boltzmann transport (28 atoms, 39 bands, 64 irreducible k-points): 8 s on 4 vCPUs (AMD EPYC).", "BoltzTraP2, band interpolation and search for valleys (28 atoms, 39 bands, 64 irreducible k-points): 2 s on 4 vCPUs (AMD EPYC).", "Together these used 11 vCPU-hours."]}}